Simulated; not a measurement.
{"formula": "MgZnO2", "space_group": "Pmc2_1", "property": "a dopant's or impurity's charge states, levels and formation energy", "of": {"defect": "Ag on Mg's site"}, "series": ["Guests on Mg's site in MgZnO2 (Pmc2_1)", "Ag on Mg's site in different crystals"], "results": {"r²SCAN": {"method": {"name": "r²SCAN supercell at one k-point, searched from several starting structures in PBEsol, corrected for its size, and set against HSE06's band edges, with the energies of the states that are stable or nearly so from a larger supercell of 160 atoms", "program": "VASP 6.6.1 for the supercells and the alignment of the band edges, and our DFT code for the host's permittivities, gap in HSE06 and competing phases, with our own scripts for the search, the relaxations and the size correction", "known_error": "As it's run here, against 33 measured levels of 4d and 5d metals on a site (21 in Si or Ge), this method was 0.18 eV off on average, or 14% of the gap (35% at worst), and mostly too high, where guessing mid-gap is 26% off. Any that it didn't find in the gap (5) count as at its edge. That passed our mark. As it's run here, 23 levels of single acceptors were 0.20 eV from measured ones on average, or 48% of their mean depth, and mostly too deep. It gave no value for 1 more, which may be the harder ones. The tests of the method as it's run here weren't blind: the calculation, and our rules for which values count, were refined after results on those cases had been seen, though nothing was fitted to them. With earlier builds and no larger supercell, a blind test missed our pass mark on 15 acceptors, whose depths were 0.20 eV from measured ones on average (75% of the mean depth), and mostly too large. Formation energies were checked only for 8 interstitial 3d metals in Si, and were 0.43 eV (16%) from measured ones on average, and mostly too low.", "formation_energies": "They are VASP's, all lowered by 0.09 eV, which is our DFT code's difference from it on single points at a charge of 0, each with its own elements. That is because VASP's PAW files here are lighter."}, "values": {"host_band_gap_in_HSE06_eV": 3.87, "stable_charges": [1, 0, -1], "further_charges_may_be_stable": true, "transition_levels": [{"charges": "+1/0", "above_valence_band_eV": 1.08, "below_conduction_band_eV": 2.78}, {"charges": "0/-1", "above_valence_band_eV": 1.99, "below_conduction_band_eV": 1.88}], "formation_energy_with_fermi_level_at_valence_band_top_eV": {"+2": 1.34, "+1": 0.81, "0": 1.89, "-1": 3.87}, "formation_energy_with_fermi_level_in_mid_gap_eV": 1.89, "growth_for_these_energies": {"favours_the_defect": "most", "chemical_potentials_from_elements_at_0_K_eV": {"Ag": 0.0, "Mg": -4.85}, "in_equilibrium_with": ["the phases into which the crystal would decompose, in its place", "elemental Ag", "O₂ gas at 1000 K and 1 bar", "solid MgO from the Materials Project"]}, "unpaired_electrons": {"+1": 2, "0": 1, "-1": 0}, "capture_of_a_carrier": {"charge_before": -1, "captures": "hole", "zero_phonon_line_eV": 1.98, "relaxation_energy_eV": null, "mean_phonon_energy_meV": null, "huang_rhys_factor": null, "classical_barrier_to_nonradiative_capture_eV": null, "emission_peak_if_radiative_eV": null, "emission_width_at_300_K_eV": null}}, "bader_charges": {"method": "Bader's partition of r²SCAN's density in our DFT code, on VASP's structures and spins, in units of e. They are usually much smaller than formal charges.", "by_the_cell's_charge": {"+1": {"guest": 0.97, "atom_that_it_replaces": 1.74, "nearest_neighbours": [{"element": "O", "count": 4, "mean_charge": -1.22, "in_the_perfect_crystal": -1.5}]}, "0": {"guest": 0.83, "atom_that_it_replaces": 1.74, "nearest_neighbours": [{"element": "O", "count": 4, "mean_charge": -1.31, "in_the_perfect_crystal": -1.5}]}, "−1": {"guest": 0.5, "atom_that_it_replaces": 1.74, "nearest_neighbours": [{"element": "O", "count": 4, "mean_charge": -1.39, "in_the_perfect_crystal": -1.5}]}}}, "second_code": {"method": "Our DFT code repeated the stable states in r²SCAN as single points on VASP's structures and spins, with its own PAW files and its own energies of the elements. It then searched each for a lower electronic state, with the spin free and the atoms held. The structures, the band edges, any change in a larger supercell and any hydrogen-like estimate are taken from the first calculation, so those aren't checked.", "levels_above_valence_band": {"(+1/0)": {"VASP_eV": 1.08, "dft_eV": 1.1, "difference_as_percent_of_the_gap": 0.5}, "(0/−1)": {"VASP_eV": 1.99, "dft_eV": 1.98, "difference_as_percent_of_the_gap": -0.1}}, "formation_energy_from_the_elements_in_mid_gap": {"VASP_eV": 6.83, "dft_eV": 6.74, "difference_as_percent": -1.3}, "search_by_charge": {"+1": "It found no state more than 0.05 eV lower.", "0": "It found no state more than 0.05 eV lower.", "−1": "It found no state more than 0.05 eV lower."}}, "g0w0": {"method": "Our DFT code ran G₀W₀ from r²SCAN, without spin–orbit coupling, on the host's own cell, with a k-mesh of 4×3×3, and on the defect's closed shells, with the supercell's 64 sites and one k-point. A closed shell's quasiparticle gives the level with the atoms held, and our own code corrects that for the cell's size, taking its charge as a point. VASP's energy of the relaxation that follows is added where an electron leaves, and subtracted where one arrives. A level that takes several electrons at once is the mean of its steps. These levels weren't converged in the cell's size or checked against measurements, and a d or f level can depend strongly on the functional from which G₀W₀ starts.", "host's_gap_eV": 4.8, "levels": {"(0/−1)": {"r²SCAN's_level_as_percent_of_HSE06's_gap": 51, "G₀W₀'s_level_above_its_valence_band_eV": 2.1, "as_percent_of_its_gap": 44, "steps": [{"from_charge": -1, "to_charge": 0, "G₀W₀'s_level_with_the_atoms_held_eV": 1.45, "r²SCAN's_relaxation_energy_eV": 0.6, "change_in_a_larger_supercell_eV": 0.04, "doubt": "With the atoms held in the first supercell, the carrier may be mixed with its band, so this relaxation energy isn't settled, and the level is less sure."}]}}}}, "HSE06": {"method": {"name": "HSE06 supercell at one k-point, with the atoms relaxed from where r²SCAN left them after a search in PBEsol, and also from where the other hybrid did, and corrected for its size, with r²SCAN's changes of energy in a larger supercell of 160 atoms", "program": "Our DFT code, after the semilocal runs in VASP 6.6.1, with our own scripts for the search, the relaxations and the size correction", "known_error": "As it's run here, against 33 measured levels of 4d and 5d metals on a site (21 in Si or Ge), this method was 0.12 eV off on average, or 10% of the gap (32% at worst), and mostly too high, where guessing mid-gap is 26% off. Any that it didn't find in the gap (6) count as at its edge. That passed our mark. As it's run here, 22 levels of single acceptors were 0.12 eV from measured ones on average, or 29% of their mean depth. It gave no value for 2 more, which may be the harder ones. The tests of the method as it's run here weren't blind: the calculation, and our rules for which values count, were refined after results on those cases had been seen, though nothing was fitted to them."}, "values": {"host_band_gap_eV": 3.87, "stable_charges": [1, 0, -1], "transition_levels": [{"charges": "+1/0", "above_valence_band_eV": 0.78, "below_conduction_band_eV": 3.08}, {"charges": "0/-1", "above_valence_band_eV": 1.73, "below_conduction_band_eV": 2.14}], "capture_of_a_carrier": {"charge_before": 0, "captures": "electron", "zero_phonon_line_eV": 2.14, "relaxation_energy_eV": 1.04, "mean_phonon_energy_meV": 55, "huang_rhys_factor": 19.0, "classical_barrier_to_nonradiative_capture_eV": 0.29, "emission_peak_if_radiative_eV": 1.1, "emission_width_at_300_K_eV": 0.63}}}, "DD-RSH-CAM": {"method": {"name": "DD-RSH-CAM supercell at one k-point, with the atoms relaxed from where r²SCAN left them after a search in PBEsol, and also from where the other hybrid did, and corrected for its size, with r²SCAN's changes of energy in a larger supercell of 160 atoms", "program": "Our DFT code, after the semilocal runs in VASP 6.6.1, with our own scripts for the search, the relaxations and the size correction", "known_error": "As it's run here, against 31 measured levels of 4d and 5d metals on a site (21 in Si or Ge), this method was 0.17 eV off on average, or 13% of the gap (32% at worst), and mostly too high, where guessing mid-gap is 25% off. Any that it didn't find in the gap (6) count as at its edge. That passed our mark. It gave no value for 2 more. As it's run here, 20 levels of single acceptors were 0.53 eV from measured ones on average, or 122% of their mean depth, and mostly too deep. We count that as a miss. It gave no value for 4 more, which may be the harder ones. The tests of the method as it's run here weren't blind: the calculation, and our rules for which values count, were refined after results on those cases had been seen, though nothing was fitted to them."}, "values": {"host_band_gap_eV": 5.73, "stable_charges": [2, 1, 0, -1], "further_charges_may_be_stable": true, "transition_levels": [{"charges": "+2/+1", "above_valence_band_eV": 1.08, "below_conduction_band_eV": 4.66}, {"charges": "+1/0", "above_valence_band_eV": 1.95, "below_conduction_band_eV": 3.79}, {"charges": "0/-1", "above_valence_band_eV": 2.85, "below_conduction_band_eV": 2.88}]}}}, "formation_energy_from_the_elements_in_mid_gap": {"about": "The guest comes from its element at 0 K, and any atom that it replaces returns to its own, so no compound limits their chemical potentials. The Fermi level is in the middle of HSE06's gap, and each method has its own lowest charge there. The elements have r²SCAN's structures and magnetic orders in each method, but for weak moments and moves worth under 0.05 eV, and any change that r²SCAN found in a larger supercell is added in each. Unless it's noted otherwise, the r²SCAN and rev-vdW-DF2 values are VASP's, shifted by our DFT code's difference from it on single points in r²SCAN. The HSE06 value comes from the same code and supercells as its levels, with no dispersion forces. The rev-vdW-DF2 value comes from single points in VASP on r²SCAN's structures and spins, at each charge within 0.5 eV of the lowest in r²SCAN. HSE06's and rev-vdW-DF2's formation energies haven't been checked against measurements. The charge in mid-gap is 0 in r²SCAN, −1 in HSE06, 0 in rev-vdW-DF2.", "r²SCAN": {"program": "VASP, shifted towards our DFT code", "charge": 0, "energy_eV": 6.74}, "HSE06": {"program": "our DFT code", "charge": -1, "energy_eV": 6.76, "by_charge_with_fermi_level_at_valence_band_top_eV": {"+1": 6.18, "0": 6.96, "−1": 8.69}}, "rev-vdW-DF2": {"program": "VASP, shifted towards our DFT code", "charge": 0, "energy_eV": 6.66}, "agreement": {"on_the_sign": "they agree", "spread_eV": 0.1, "spread_as_percent_of_the_mean_size": 1}}, "explaining_quantities": {"about": "These are for the first supercell, and the charges that came out stable, except those whose energy is only an estimate. Each functional relaxes from the last one's structure, and stops once it's predicted to gain under 8 meV more (16 in r²SCAN, after its first step), so distances may be a few hundredths of an Å off its own minimum, or still the last one's. One k-point can split bonds that should be equal, by as much as 6% for a soft centre in a narrow gap, and so a splitting of that size doesn't show a real distortion. A guest's move off its site may be false too. Orbitals are Kohn–Sham ones at the supercell's one k-point, which misses the band edges, and count from that functional's own valence-band top with no correction for the cell's charge, so they aren't transition levels. The nearest atoms needn't all be bonded.", "host_band_edges_on_r²SCAN's_structure_with_the_mean_potentials_aligned": {"r²SCAN": {"valence_band_top_eV": 0.0, "conduction_band_bottom_eV": 2.66}, "HSE06": {"valence_band_top_eV": -0.92, "conduction_band_bottom_eV": 2.95}}, "host_static_permittivity_in_r²SCAN_principal_values": [6.5, 6.9, 7.7], "r²SCAN": {"moments_and_shares": "within VASP's atomic spheres", "nearest_atoms_of_the_replaced_atom_Å": {"O": [1.96, 1.96, 1.97, 1.97]}, "by_charge": {"+1": {"nearest_atoms_Å": {"O": [2.13, 2.13, 2.15, 2.15]}, "guest_off_its_site_Å": 0.1, "largest_move_of_a_host_atom_Å": 0.23, "the_cell's_moment_μB": 2, "moment_on_the_guest_μB": 0.53, "highest_filled_orbital": {"eV": 0.08, "percent_on_the_guest": 16}, "lowest_empty_orbital": {"eV": 0.33, "percent_on_the_guest": 33}}, "0": {"nearest_atoms_Å": {"O": [2.11, 2.11, 2.28, 2.32]}, "guest_off_its_site_Å": 0.3, "largest_move_of_a_host_atom_Å": 0.3, "the_cell's_moment_μB": 1, "moment_on_the_guest_μB": 0.36, "highest_filled_orbital": {"eV": 0.42, "percent_on_the_guest": 32}, "lowest_empty_orbital": {"eV": 0.83, "percent_on_the_guest": 43}}, "-1": {"nearest_atoms_Å": {"O": [2.3, 2.31, 2.31, 2.32]}, "guest_off_its_site_Å": 0.23, "largest_move_of_a_host_atom_Å": 0.57, "the_cell's_moment_μB": 0, "highest_filled_orbital": {"eV": 0.86, "percent_on_the_guest": 48}, "lowest_empty_orbital": {"eV": 3.46, "percent_on_the_guest": 6}}}}, "HSE06": {"moments_and_shares": "Hirshfeld's and Voronoi's, in our DFT code", "nearest_atoms_of_the_replaced_atom_Å": {"O": [1.96, 1.96, 1.97, 1.98]}, "by_charge": {"+1": {"nearest_atoms_Å": {"O": [2.09, 2.09, 2.12, 2.12]}, "guest_off_its_site_Å": 0.15, "largest_move_of_a_host_atom_Å": 0.22, "the_cell's_moment_μB": 2, "moment_on_the_guest_μB": 0.64, "highest_filled_orbital": {"eV": 0.1, "percent_on_the_guest": 13}, "lowest_empty_orbital": {"eV": 1.54, "percent_on_the_guest": 32}}, "0": {"nearest_atoms_Å": {"O": [2.08, 2.08, 2.23, 2.29]}, "guest_off_its_site_Å": 0.27, "largest_move_of_a_host_atom_Å": 0.26, "the_cell's_moment_μB": 1, "moment_on_the_guest_μB": 0.45, "highest_filled_orbital": {"eV": 0.53, "percent_on_the_guest": 23}, "lowest_empty_orbital": {"eV": 2.06, "percent_on_the_guest": 46}}, "-1": {"nearest_atoms_Å": {"O": [2.28, 2.29, 2.29, 2.32]}, "guest_off_its_site_Å": 0.19, "largest_move_of_a_host_atom_Å": 0.54, "the_cell's_moment_μB": 0, "highest_filled_orbital": {"eV": 0.96, "percent_on_the_guest": 40}, "lowest_empty_orbital": {"eV": 4.7, "percent_on_the_guest": 4}}}}, "DD-RSH-CAM": {"moments_and_shares": "Hirshfeld's and Voronoi's, in our DFT code", "nearest_atoms_of_the_replaced_atom_Å": {"O": [1.96, 1.96, 1.96, 1.97]}, "by_charge": {"+3": {"is_settled": false, "nearest_atoms_Å": {"O": [2.09, 2.12, 2.14, 2.14]}, "guest_off_its_site_Å": 0.02, "largest_move_of_a_host_atom_Å": 0.22, "the_cell's_moment_μB": 2, "moment_on_the_guest_μB": 0.51, "highest_filled_orbital": {"eV": -0.03, "percent_on_the_guest": 0}, "lowest_empty_orbital": {"eV": 3.75, "percent_on_the_guest": 19}}, "+2": {"nearest_atoms_Å": {"O": [2.1, 2.12, 2.13, 2.13]}, "guest_off_its_site_Å": 0.01, "largest_move_of_a_host_atom_Å": 0.18, "the_cell's_moment_μB": 3, "moment_on_the_guest_μB": 0.49, "highest_filled_orbital": {"eV": -0.24, "percent_on_the_guest": 1}, "lowest_empty_orbital": {"eV": 3.47, "percent_on_the_guest": 19}}, "+1": {"nearest_atoms_Å": {"O": [2.07, 2.08, 2.17, 2.19]}, "guest_off_its_site_Å": 0.19, "largest_move_of_a_host_atom_Å": 0.23, "the_cell's_moment_μB": 2, "moment_on_the_guest_μB": 0.51, "highest_filled_orbital": {"eV": 0.27, "percent_on_the_guest": 17}, "lowest_empty_orbital": {"eV": 3.83, "percent_on_the_guest": 25}}, "0": {"nearest_atoms_Å": {"O": [2.06, 2.14, 2.14, 2.3]}, "guest_off_its_site_Å": 0.12, "largest_move_of_a_host_atom_Å": 0.24, "the_cell's_moment_μB": 1, "moment_on_the_guest_μB": 0.51, "highest_filled_orbital": {"eV": 0.52, "percent_on_the_guest": 20}, "lowest_empty_orbital": {"eV": 4.35, "percent_on_the_guest": 52}}, "-1": {"nearest_atoms_Å": {"O": [2.29, 2.29, 2.29, 2.35]}, "guest_off_its_site_Å": 0.14, "largest_move_of_a_host_atom_Å": 0.52, "the_cell's_moment_μB": 0, "highest_filled_orbital": {"eV": 0.96, "percent_on_the_guest": 35}, "lowest_empty_orbital": {"eV": 6.58, "percent_on_the_guest": 4}}}}}, "structure": {"host": {"relaxed_in": "r²SCAN", "relaxed_by": "our DFT code", "cell": {"a": 3.265, "b": 5.614, "c": 5.153}, "sites": [["Mg", "2a", 0, 0.1706, 0], ["Zn", "2b", 0.5, 0.333, 0.5002], ["O", "2a", 0, 0.1638, 0.6163], ["O", "2b", 0.5, 0.3324, 0.1146]], "starting_structure": "an ordered model of a disordered alloy, made by putting other elements into a structure from the Materials Project or the Crystallography Open Database and relaxing it with the learned potential PET-OMat"}, "defect_in_r²SCAN": {"supercell_vectors_Å": [[-6.529, 5.614, 5.153], [-6.529, 5.614, -5.153], [-6.529, -5.614, 5.153]], "the_16_nearest_atoms_from_the_guest_by_charge_Å": {"+1": [["O", 1.84, 0.88, 0.63], ["O", -1.84, 0.89, 0.62], ["O", 0.02, -2.06, 0.59], ["O", -0.01, -0.12, -2.15], ["O", 0.0, -0.12, 3.14], ["Zn", -1.66, 0.82, 2.6], ["Zn", 1.66, 2.73, -0.04], ["Zn", 1.66, 0.82, 2.61], ["Zn", -1.66, 2.74, -0.04], ["Zn", 1.69, 0.84, -2.64], ["Zn", -1.69, 0.84, -2.64], ["Mg", 0.01, -2.01, 2.6], ["Mg", 0.0, -2.06, -2.64], ["Mg", -3.35, -0.12, -0.04], ["Mg", 3.35, -0.13, -0.04], ["Zn", -1.67, -2.94, -0.04]], "0": [["O", 1.91, 0.72, 0.52], ["O", -1.91, 0.72, 0.52], ["O", 0.0, -0.27, -2.26], ["O", 0.0, -2.26, 0.52], ["Zn", 1.67, 2.56, -0.15], ["Zn", -1.67, 2.56, -0.15], ["Zn", 1.66, 0.64, 2.49], ["Zn", -1.66, 0.64, 2.49], ["O", 0.0, -0.3, 3.06], ["Zn", 1.66, 0.65, -2.73], ["Zn", -1.66, 0.65, -2.73], ["Mg", 0.0, -2.18, 2.47], ["Mg", -3.36, -0.32, -0.17], ["Mg", 3.36, -0.32, -0.17], ["Mg", 0.0, -2.18, -2.68], ["O", 0.0, 3.44, 0.46]], "-1": [["O", 0.0, -2.09, 0.97], ["O", -1.82, 1.08, 0.93], ["O", 1.82, 1.08, 0.93], ["O", 0.0, 0.0, -2.32], ["Zn", -1.68, 0.99, -2.38], ["Zn", 1.68, 0.99, -2.38], ["Mg", 0.0, -1.93, -2.41], ["Zn", -1.64, -2.79, 0.23], ["Zn", 1.64, -2.79, 0.23], ["Mg", -3.26, 0.05, 0.24], ["Mg", 3.27, 0.05, 0.24], ["Zn", -1.63, 2.86, 0.24], ["Zn", 1.64, 2.86, 0.24], ["Zn", -1.59, 0.96, 2.85], ["Zn", 1.6, 0.96, 2.85], ["Mg", 0.0, -1.86, 2.89]]}}}, "notes": {"on all the methods": ["Charges from +3 to −3 were calculated, in a supercell of 64 atoms whose images lie 10.0 Å apart. There, at one mean-value k-point, away from Γ, VASP relaxed 58 defect structures with PBEsol, and then, with r²SCAN, the best at each charge that the defect held. A relaxation stops, often at its first step in the second functional, once it is predicted to gain under 4 meV more in the first or 8 meV in the second (16 after its first step), and that gain is counted. One that runs out of steps may have up to 50 meV left. The size correction (after Kumagai and Oba) uses a static permittivity of 6.5 to 7.7 by axis. Of the structures in PBEsol, 12 began from random distortions, at charges of +1, 0 and −1. Where PBEsol left other forms near the best there, the lowest few were relaxed in r²SCAN too. Last, four in PBEsol began from the best structure of a nearby charge. That stage found no clearly lower state that is counted.", "Only the nearest neighbours are listed, so longer bonds may be left out.", "Every value leaves out spin–orbit coupling, which in r²SCAN hardly changes the host's gap.", "The host was relaxed with its symmetry kept. On a coarser k-mesh that both codes took, VASP's gap with the supercell's PAW files differs from our DFT code's in HSE06 by −0.040 eV (−1.0%), and in DD-RSH-CAM by −0.059 eV (−1.0%). The conduction-band bottom is set by our DFT code's gap, so depths below it from VASP's cells would change by as much against VASP's own.", "DD-RSH-CAM's share of exact exchange comes from the electronic permittivity in r²SCAN, and wasn't made self-consistent. Fitted to the screening in the random-phase approximation on r²SCAN's bands, its inverse range is 1.39 Å⁻¹.", "The search can still miss a lower structure. In 91 settled defects of a random sample, twelve further random starting structures at each charge that they held lowered the least energy at some Fermi level by over 0.1 eV in 11, in r²SCAN's first supercell. The median of those falls was 0.4 eV (17% of the gap), and the largest 1.9 eV. Counting unstable charges too, 27 of 424 states fell by over 0.1 eV. This record's values include no such further random structures.", "To scale any error here, 0.1 eV is 2.6% of this crystal's gap in HSE06. The tests and other runs of ours that the methods' notes cite mostly used earlier builds of the programs."], "on r²SCAN": ["Aligned by the mean electrostatic potential, HSE06's valence-band top lies 0.92 eV below r²SCAN's, and its conduction-band bottom 0.29 eV above r²SCAN's, whose gap is 2.66 eV with the supercell's settings. Unless it is said below, a deep level stays put while those edges move, so its depth changes by that edge's shift.", "With r²SCAN, VASP also relaxed the states that are stable or nearly so in a larger supercell, of 160 atoms whose images lie 13.1 Å apart, and corrected them likewise. That changed their energies by −0.05 eV at +1, −0.02 eV at 0 and +0.02 eV at −1. The results include those changes, while the structures and the relaxation that follows a capture are the first cell's. Any other charge takes the change of the nearest one that was repeated. Counting from the valence-band top, the first cell alone gave (+1/0) at 1.05 eV; (0/−1) at 1.94 eV.", "At a charge of −1, it has 4 O at 2.31 Å, where Mg had 4 O at 1.97 Å. At a charge of 0, with one unpaired electron and 39% of the atoms' spin on one Ag, it has 4 O at 2.11 to 2.32 Å, where Mg had 4 O at 1.97 Å, and lies 0.3 Å off the site. At a charge of +1, with two unpaired electrons and 62% of the atoms' spin on one Ag and two O, it has 4 O at 2.14 Å, where Mg had 4 O at 1.97 Å.", "These energies put the crystal 51 meV per atom above its competing phases of other formulas, so it is taken as level with them, which narrows the chemical potentials' range or fixes them.", "At a charge of −1 the defect can capture a hole from the valence-band top, which frees 1.98 eV. The atoms then move, by 5.6 amu^½ Å in mass-weighted distance. Any error in HSE06's gap passes into these energies. With the atoms held, the captured hole's level lies near its band as the supercell's own run has that, which needn't be at the edge from which these energies count. So it may be mixed with that band's states, which would weaken the forces, and the relaxation energy, the phonons' energy, the Huang–Rhys factor, the barrier and any emission aren't settled. This isn't the light of a transition within Ag's own d or f shells, which wasn't calculated. In our tests of an earlier version of this method in GaN, emission peaks were 0.15 to 0.9 eV too low, or 4 to 26% of its gap.", "Where Ag has a partly filled d or f shell, its levels are less sure, since r²SCAN misplaces such a shell. At a charge of +3 a state with two unpaired electrons lay lowest in PBEsol, but had some of its charge in a band. So the one that was kept, with no unpaired electrons, may be an excited state, and that charge more stable than it seems.", "No formation energy is given at a charge of +3, where the spin that lay lowest in PBEsol had some of its charge in a band, so that the one that was kept may be an excited state.", "O₂ is taken as no richer than at 1000 K and 1 bar, and all else is at 0 K. No growth is in equilibrium with so unstable a crystal. ", "At a charge of +2, where it isn't stable, the last carriers may be the band's own, which only so small a cell holds near the defect. HSE06 often makes so wide a gap too narrow, by a few tenths of an eV or, in the widest, by over 2 eV, so levels may lie further from one edge or both than is given, and one just inside the true gap may be missed. The edges' error also passes into the formation energies of charged states, and of those with a shallow or localised carrier.", "The chemical potentials rest on energies at 0 K in r²SCAN, by our DFT code, of the elements, the host and any competing phases, each relaxed within its symmetry and searched for lower magnetic states in small cells. Those phases were picked from lists of known and predicted crystals by earlier calculations and learned potentials' estimates, so one may have been missed. Unmeasured cells that seem to be only the host with a little of the guest weren't counted."], "on HSE06": ["Our DFT code then relaxed the perfect cell and eight of the defect's structures in HSE06, on the same lattice. The perfect cell's atoms moved by up to 0.01 Å, which gained 0.01 eV, and the defect's structures were given the same moves beforehand. The valence-band top and the gap of 3.87 eV are HSE06's by our DFT code for the crystal's own cell, whose atoms were relaxed likewise, but on a k-mesh and with its symmetry kept. That hardly changed the gap.", "At each structure's end our DFT code searched for a lower electronic state, with the net spin free. The atoms were held in that search, so it can miss a state that is lower only once they have moved. For the states that count it found none more than 0.03 eV lower.", "At a charge of +3 the defect was also relaxed from the structure and spin that it has in DD-RSH-CAM, which gave no clearly lower state that it holds tightly. At a charge of 0 the defect was also relaxed from the structure and spin that it has in DD-RSH-CAM, which gave no clearly lower state that it holds tightly.", "With r²SCAN, VASP also relaxed the states that are stable or nearly so in a larger supercell, of 160 atoms whose images lie 13.1 Å apart, and corrected them likewise. That changed their energies by −0.05 eV at +1, −0.02 eV at 0 and +0.02 eV at −1. HSE06 wasn't run in that cell, and its energies at those charges are given the same changes. Any other charge takes the change of the nearest one that was repeated.", "As the Fermi level rises through the gap, the defect's charge goes from +1 to 0, then −1. (+1/0) lies 0.78 eV above the valence-band top and 3.08 eV below the conduction-band bottom. (0/−1) lies 1.73 eV above the valence-band top and 2.14 eV below the conduction-band bottom.", "Counting from the valence-band top, the study from r²SCAN's energies, in the same gap, has (+1/0) at 1.08 eV; (0/−1) at 1.98 eV.", "At a charge of −1, it has 4 O at 2.28 to 2.32 Å, where Mg had 4 O at 1.97 Å. At a charge of 0, with one unpaired electron and 45% of the atoms' spin on one Ag, it has 4 O at 2.08 to 2.29 Å, where Mg had 4 O at 1.97 Å, and lies 0.3 Å off the site. At a charge of +1, with two unpaired electrons and 71% of the atoms' spin on one Ag and two O, it has 4 O at 2.09 to 2.12 Å, where Mg had 4 O at 1.97 Å.", "The defect's own relaxation in HSE06 gained 0.10 eV at +3, 0.16 eV at +2, 0.08 eV at +1, 0.04 eV at 0 and 0.02 eV at −1.", "At a charge of 0 the defect can capture an electron from the conduction-band bottom, which frees 2.14 eV. The atoms then move, by 5.0 amu^½ Å in mass-weighted distance, and give 1.04 eV to phonons, so the emission peaks at 1.10 eV. Of that relaxation, 0.35 eV is the correction for the cell's size, mostly for the ions' polarisation beyond it. The motion and its forces are only those within the cell. By the forces that set off that motion, the phonons' mean energy is 55 meV, and so the Huang–Rhys factor is 19. That makes the band 0.56 eV wide at half its height in the cold, and 0.63 eV at 300 K. The two states' parabolas cross 0.29 eV up, which is the classical barrier to capture without light. Any error in HSE06's gap passes into these energies. Stiff modes rule the phonons' mean energy, so the Huang–Rhys factor is a lower bound. This isn't the light of a transition within Ag's own d or f shells, which wasn't calculated. This hybrid's light, as it's calculated here, wasn't checked against measurement.", "Where Ag has a partly filled d or f shell, its levels are less sure, since its starting structures and spins come from semilocal functionals, and a hybrid too can misplace such a shell.", "HSE06 often makes so wide a gap too narrow, by a few tenths of an eV or, in the widest, by over 2 eV, so levels may lie further from one edge or both than is given, and one just inside the true gap may be missed.", "The search can miss holes that are trapped on separate anions, and the hybrid was given a further start for them only where its notes say so, on one choice of atoms. So a state with several holes may lie lower than any here, by some tenths of an eV or more, which would move or add levels on the valence band's side."], "on DD-RSH-CAM": ["Our DFT code then relaxed the perfect cell and seven of the defect's structures in DD-RSH-CAM, on the same lattice. The perfect cell's atoms moved by up to 0.01 Å, which gained 0.01 eV, and the defect's structures were given the same moves beforehand. The valence-band top and the gap of 5.73 eV are DD-RSH-CAM's by our DFT code for the crystal's own cell, whose atoms were relaxed likewise, but on a k-mesh and with its symmetry kept. That widened the gap by 0.01 eV. DD-RSH-CAM's share of exact exchange falls from 100% at short range to 30% at long range, which is the inverse of the crystal's electronic permittivity, and is half way between at 0.3 Å.", "A charge of +3 isn't counted, since its last carriers may belong to the host, and stay near the defect only in so small a cell. But it may be a real state of the defect.", "The study in r²SCAN doesn't give +2 as a stable charge. In the hybrid, our test of the orbitals doesn't show the last carriers there to be the band's own. They may still lie largely on the host's atoms, so that charge is less sure.", "At each structure's end our DFT code searched for a lower electronic state, with the net spin free. The atoms were held in that search, so it can miss a state that is lower only once they have moved. For the states that count it found none more than 0.03 eV lower.", "At a charge of 0 the defect was also relaxed from the structure and spin that it has in HSE06, which gave no clearly lower state that it holds tightly.", "With r²SCAN, VASP also relaxed the states that are stable or nearly so in a larger supercell, of 160 atoms whose images lie 13.1 Å apart, and corrected them likewise. That changed their energies by −0.05 eV at +1, −0.02 eV at 0 and +0.02 eV at −1. DD-RSH-CAM wasn't run in that cell, and its energies at those charges are given the same changes. Any other charge takes the change of the nearest one that was repeated.", "Counting from the valence-band top, the study from r²SCAN's energies, in HSE06's gap of 3.9 eV, has (+1/0) at 1.08 eV; (0/−1) at 1.98 eV. That puts (+1/0) 2.78 eV and (0/−1) 1.88 eV below HSE06's conduction-band bottom.", "At a charge of −1, it has 4 O at 2.29 to 2.35 Å, where Mg had 4 O at 1.97 Å. At a charge of 0, with one unpaired electron and 78% of the atoms' spin on one Ag and one O, it has 4 O at 2.06 to 2.30 Å, where Mg had 4 O at 1.97 Å. At a charge of +1, with two unpaired electrons and 78% of the atoms' spin on two O and one Ag, it has 4 O at 2.07 to 2.19 Å, where Mg had 4 O at 1.97 Å. At a charge of +2, with three unpaired electrons and 93% of the atoms' spin on four O and one Ag, it has 4 O at 2.10 to 2.13 Å, where Mg had 4 O at 1.97 Å. At a charge of +3, with two unpaired electrons and 92% of the atoms' spin on five O and one Ag, it has 4 O at 2.09 to 2.14 Å, where Mg had 4 O at 1.97 Å.", "The defect's own relaxation in DD-RSH-CAM gained 1.09 eV at +3, 0.29 eV at +2, 0.15 eV at +1, 0.13 eV at 0 and 0.04 eV at −1.", "Of that relaxation, 0.37 eV is the correction for the cell's size, mostly for the ions' polarisation beyond it. The motion and its forces are only those within the cell. By the forces that set off that motion, the phonons' mean energy is 62 meV, and so the Huang–Rhys factor is 20. That makes the band 0.65 eV wide at half its height in the cold, and 0.71 eV at 300 K. The two states' parabolas cross 0.54 eV up, which is the classical barrier to capture without light. Any error in DD-RSH-CAM's gap passes into these energies. Stiff modes rule the phonons' mean energy, so the Huang–Rhys factor is a lower bound. This isn't the light of a transition within Ag's own d or f shells, which wasn't calculated. This hybrid's light, as it's calculated here, wasn't checked against measurement.", "Where Ag has a partly filled d or f shell, its levels are less sure, since its starting structures and spins come from semilocal functionals, and a hybrid too can misplace such a shell.", "In our tests on oxides of Zn, Cd or main-group metals, DD-RSH-CAM's gap was usually wider than the measured one, in nine of them by 0.7 eV on average. So this gap may be too wide, and levels may lie nearer one edge or both than is given.", "The search can miss holes that are trapped on separate anions, and the hybrid was given a further start for them only where its notes say so, on one choice of atoms. So a state with several holes may lie lower than any here, by some tenths of an eV or more, which would move or add levels on the valence band's side.", "No charge more positive than +3 was calculated, though it may reach one, so a level may be missing, and the formation energy too high."]}, "run_times": ["HSE06 single point, with a search for lower states, in our DFT code, 2 runs (64 atoms): 82 to 159 s each on 8 vCPUs (AMD EPYC).", "HSE06 relaxation, with a search for lower states, in our DFT code, 9 runs (64 atoms): 133 to 1,315 s each on 8 vCPUs (AMD EPYC, Intel Xeon).", "HSE06 band edges of the host in our DFT code (8 atoms): 12 s on 16 vCPUs (AMD EPYC).", "HSE06 relaxation of the host's own cell in our DFT code (8 atoms): 16 s on 8 vCPUs (AMD EPYC).", "HSE06 band edges of the host in our DFT code (8 atoms): 24 s on 8 vCPUs (AMD EPYC).", "DD-RSH-CAM single point, with a search for lower states, in our DFT code, 2 runs (64 atoms): 155 to 240 s each on 8 vCPUs (AMD EPYC).", "DD-RSH-CAM relaxation, with a search for lower states, in our DFT code, 9 runs (64 atoms): 191 to 5,551 s each on 8 vCPUs (AMD EPYC, Intel Xeon).", "DD-RSH-CAM band edges of the host in our DFT code (8 atoms): 14 s on 16 vCPUs (AMD EPYC).", "DD-RSH-CAM relaxation of the host's own cell in our DFT code (8 atoms): 81 s on 8 vCPUs (Intel Xeon).", "DD-RSH-CAM band edges of the host in our DFT code (8 atoms): 54 s on 8 vCPUs (Intel Xeon).", "HSE06 single point of a reference in our DFT code, 2 runs (1 to 2 atoms): 16 to 24 s each on 8 vCPUs (AMD EPYC).", "r²SCAN single point, with a search for lower states, in our DFT code, 4 runs (64 atoms): 29 to 104 s each on 8 vCPUs (AMD EPYC, Intel Xeon).", "r²SCAN single point of a reference in our DFT code, 2 runs (1 to 2 atoms): 4 s each on 8 vCPUs (AMD EPYC).", "G₀W₀ of the host in our DFT code (8 atoms): 10 s on 16 vCPUs (AMD EPYC).", "G₀W₀ of a doped supercell in our DFT code (64 atoms): 63 s on 16 vCPUs (Intel Xeon)."]}